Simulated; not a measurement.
{"formula": "Ni3Sn2", "space_group": "Pnma", "property": "Mössbauer parameters", "of": {"nucleus": "119Sn"}, "method": {"name": "r²SCAN", "program": "dft", "known_error": "In our tests its isomer shifts missed 27 measured ones by 0.12 mm/s on average, and its splittings were typically a quarter off, and too large for tin(II)."}, "notes": ["The parameters are for atoms at rest. The splitting has the sign of eQVzz, for the excited nucleus's tabulated quadrupole moment Q of −132 mb (Stone, IAEA, INDC(NDS)-0833, 2021). A site's number counts its element's sites in the structure's order.", "The isomer shift is against CaSnO₃ or SnO₂, from the density at the nucleus by a straight line that is fitted to measured shifts. How well it ranks similar crystals hasn't been tested.", "Spin–orbit coupling is left out, which can move the gradients at and beside Sn. In our tests it moved some heavy elements' by next to nothing, and Bi's in Bi₂Se₃ by over half."], "caution": "The crystal's structure or ground state is in some doubt; see the notes after the results.", "structure": {"cell": {"a": 7.095, "b": 5.16, "c": 8.114}, "sites": [["Ni", "4c", 0.0923, 0.25, 0.1277], ["Ni", "8d", 0.2356, 0.5041, 0.876], ["Sn", "4c", 0.4039, 0.25, 0.6406], ["Sn", "4c", 0.4395, 0.25, 0.0962]], "relaxed_in": "r²SCAN", "starting_structure": "a calculated one from the Materials Project"}, "values": {"sites": {"Sn1": {"isomer_shift_mm_per_s": 1.59, "quadrupole_splitting_mm_per_s": -1.11, "Vzz_1e21_V_per_m2": 13.0, "asymmetry": 0.43, "Vzz_axis": "at 88° to its shortest bond (to Ni)"}, "Sn2": {"isomer_shift_mm_per_s": 1.62, "quadrupole_splitting_mm_per_s": 1.75, "Vzz_1e21_V_per_m2": -19.5, "asymmetry": 0.73, "Vzz_axis": "at 32° to its shortest bond (to Ni)"}}, "mean_isomer_shift_mm_per_s": 1.6}, "ground_state": {"method": "r²SCAN", "program": "dft", "energy_above_hull_meV_per_atom": 0, "magnetic_order": "none"}, "notes_on_the_results": {"notes": ["By Löwdin's projections, Sn1's valence shell holds 1.49 s and 2.95 p electrons, of which the p orbital along the axis of Vzz holds 0.90 electrons, and the two across it 1.03 each on average; Sn2's valence shell holds 1.45 s and 2.93 p electrons, of which the p orbital along the axis of Vzz holds 1.12 electrons, and the two across it 0.91 each on average. These counts move charge from anions to cations, so they compare only between sites with like neighbours, and to about 0.03 electron. They can explain a change of tens of percent in a gradient, but no smaller one. In a few test crystals an s electron was worth about +3.6 mm/s of shift, and a p electron −0.4.", "The remaining notes are on the crystal's structure and ground state.", "Learned potentials relaxed some other structures of this formula and put them higher, and DFT didn't calculate them, so one may still be lower."]}, "run_times": {"this_property": ["r²SCAN single point with electric field gradients, 2 runs (20 atoms): 11 s (280 k-points) and 28 s (648 k-points) on 16 vCPUs (AMD EPYC).", "r²SCAN single point (20 atoms, 280 k-points): 17 s on 16 vCPUs (AMD EPYC).", "Together these used 15 vCPU-minutes."]}}